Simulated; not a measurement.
{"formula": "AgAl5", "space_group": "P-3m1", "property": "optical response and colour of a metal", "method": {"name": "r²SCAN", "program": "dft", "known_error": "In our tests on 21 metals, its reflectance near 633 nm missed the measured one by 4 percentage points in the median, but by 19 to 28 in copper, TiN and AuAl₂, and in an earlier test by 38 in VN."}, "notes": ["The spectrum is that of independent particles, without local fields or spin–orbit coupling. The free electrons' damping isn't calculated, but taken as 0.1 eV. The transitions between bands are smeared by 0.1 eV, and their lifetimes, which would smooth peaks and dips, are left out.", "A reflectance is a flat surface's at normal incidence, and the colour is that of its mirror reflection in daylight. They and ε are means over polarisations. The film is free-standing and has that mean ε, and the sunlight is AM1.5G. The sphere is far smaller than the wavelength, and a value for a range is a mean over photon energy. The dip is the lowest clear local minimum from 390 to 750 nm, and its place is only rough.", "The lowest plasmon is taken as the first energy at which ε₁ rises through zero with an ε₂ under 2, or under 5 if that zero is sharp. The strongest peak of energy loss can lie far higher. Over 8 eV ε₁ often grazes zero, so the plasmon can be many eV wide, and another zero could have counted. Its energy hasn't been tested against measurement."], "values": {"unscreened_plasma_energy_of_free_electrons_eV": 8.74, "least_unscreened_plasma_energy_over_polarisations_eV": 7.73, "polarisation_of_plasmon_and_onset": "across c", "lowest_plasmon_eV": 15.49, "interband_onset_eV": null, "reflectance_percent": {"450 nm": 87, "550 nm": 86, "633 nm": 84, "650 nm": 83}, "permittivity_at_633_nm": {"ε1": -45, "ε2": 36}, "dip_in_reflectance": {"wavelength_nm": 690, "reflectance_percent": 82}, "interband_ε2": {"0.5 eV": 171, "0.75 eV": 126, "1 eV": 90, "1.25 eV": 55, "1.5 eV": 37, "2 eV": 32, "3 eV": 8.5, "5 eV": 1.8}, "plasmonic_quality_−ε1/ε2_at_633_nm": 1.2, "colour_CIELAB": {"L*": 94, "a*": 0, "b*": -1, "C*": 1}, "sunlight_absorbed_by_an_opaque_piece_percent": 13, "daylight_through_a_10_nm_film_percent": 9, "width_of_hyperbolic_range_eV": 0.0, "absorption_of_a_small_sphere_in_water_um2_per_um3": {"400 to 700 nm": 3.9, "700 to 1350 nm": 1.2}, "mean_interband_ε2_from_800_to_2500_nm": 89}, "structure": {"cell": {"a": 2.865, "c": 13.634}, "sites": [["Ag", "1a", 0, 0, 0], ["Al", "1b", 0, 0, 0.5], ["Al", "2d", "1/3", "2/3", 0.1669], ["Al", "2d", "1/3", "2/3", 0.6672]], "relaxed_in": "r²SCAN", "starting_structure": "a calculated one from the Alexandria database"}, "ground_state": {"method": "r²SCAN", "program": "dft", "energy_above_hull_meV_per_atom": 15, "magnetic_order": "none"}, "notes_on_the_results": {"notes": ["The free electrons' plasma energy is 8.74 eV (9.2 across c and 7.7 along c). The plasmon is given for light polarised across c, where the crystal conducts best. With the transitions between bands, the lowest plasmon lies at 15.49 eV, where that polarisation's ε₁ rises through zero and ε₂, with the free electrons' part, is 0.32.", "For light polarised across c, the ε₂ of the transitions between bands is already over 1 at 0.3 eV, the lowest energy that is looked at, so no onset is given. A clear window, in which it stays under 1 just above the plasmon, is looked for only where the plasmon lies under 5 eV.", "At 633 nm, depending on the polarisation, it reflects 86% across c and 81% along c, a contrast of 5 points.", "The absorption of a small sphere of it in water has no strong, clear peak between 0.5 and 5 eV, but rises to 46 μm² per μm³ by 5 eV. The sphere's plasmon needs ε₁ near −3.5 and a small ε₂."]}, "run_times": {"this_property": ["r²SCAN single point with independent-particle optics (6 atoms, 900 k-points, 30 empty bands): 7.1 min on 4 vCPUs (AMD EPYC)."]}}